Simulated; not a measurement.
{"formula": "K2HgSn", "space_group": "Cmcm", "property": "electric field gradients and quadrupole couplings", "method": {"name": "r²SCAN", "program": "dft", "known_error": "These runs use's own PAW data, which differ from the ground state's."}, "notes": ["The gradients are for atoms at rest. Vzz is the tensor's principal value of largest size. A coupling is the size of eQVzz/h, for the isotope's tabulated quadrupole moment Q (Stone, IAEA, INDC(NDS)-0833, 2021).", "Spin–orbit coupling is left out, which can move the gradients at and beside Hg and Sn. In our tests it moved some heavy elements' by next to nothing, and Bi's in Bi₂Se₃ by over half.", "We haven't compared a gradient at Hg with measurement, so the known error doesn't cover it."], "caution": "The crystal's structure or ground state is in some doubt; see the notes after the results.", "structure": {"cell": {"a": 10.872, "b": 8.327, "c": 6.649}, "sites": [["K", "8g", 0.1717, 0.3472, 0.25], ["Hg", "4a", 0, 0, 0], ["Sn", "4c", 0, 0.7328, 0.25]], "relaxed_in": "r²SCAN", "starting_structure": "a calculated one from the Alexandria database"}, "values": {"sites": {"K": {"Vzz_1e21_V_per_m2": -1.06, "asymmetry": 0.56, "isotope": "39K", "quadrupole_coupling_size_MHz": 1.54, "highest_NQR_line_MHz": 0.811}, "Hg": {"Vzz_1e21_V_per_m2": -59.6, "asymmetry": 0.28, "Vzz_axis": "towards a neighbouring Sn", "isotope": "201Hg", "quadrupole_coupling_size_MHz": 558, "highest_NQR_line_MHz": 282}, "Sn": {"Vzz_1e21_V_per_m2": -9.27, "asymmetry": 0.07}}}, "ground_state": {"method": "r²SCAN", "program": "dft", "energy_above_hull_meV_per_atom": 0, "magnetic_order": "none"}, "notes_on_the_results": {"notes": ["The remaining notes are on the crystal's structure and ground state.", "In r²SCAN, a gap as narrow as this crystal's is often half the real one, or less."]}, "run_times": {"this_property": ["r²SCAN single point with electric field gradients (8 atoms, 144 k-points): 22 s on 4 vCPUs (Intel Xeon)."]}}